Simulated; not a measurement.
{"formula": "Sr2Rh4SnSb3", "space_group": "P-4m2", "property": "electric field gradients and quadrupole couplings", "method": {"name": "r²SCAN", "program": "dft", "known_error": "In our tests on 74 crystals, none a known magnet or with a U, 83 quadrupole couplings lay typically 10% from the measured ones, but small ones can be far off, and in four salts with nearly degenerate d orbitals Fe's Mössbauer splittings were mostly 1.6 to 3 times too large."}, "notes": ["The gradients are for atoms at rest. Vzz is the tensor's principal value of largest size. A coupling is the size of eQVzz/h, for the isotope's tabulated quadrupole moment Q (Stone, IAEA, INDC(NDS)-0833, 2021). A site's number counts its element's sites in the structure's order.", "Spin–orbit coupling is left out, which can move the gradients at and beside Sn and Sb. In our tests it moved some heavy elements' by next to nothing, and Bi's in Bi₂Se₃ by over half.", "The gradients are those of the magnetic state, whose order, uneven filling of the orbitals or slight distortion can give a site a gradient or an asymmetry that the structure's symmetry forbids. Where it makes a site's atoms differ, the largest is given. An NQR line leaves out the hyperfine field of that order, which would split it."], "caution": "Some of these results are doubtful; see the notes after them.", "values": {"sites": {"Sr": {"Vzz_1e21_V_per_m2": 1.49, "asymmetry": 0.59, "isotope": "87Sr", "quadrupole_coupling_size_MHz": 11.0, "highest_NQR_line_MHz": 1.78}, "Rh1": {"Vzz_1e21_V_per_m2": -1.95, "asymmetry": 0.0}, "Rh2": {"Vzz_1e21_V_per_m2": -1.23, "asymmetry": 0.0}, "Rh3": {"Vzz_1e21_V_per_m2": 4.49, "asymmetry": 0.44}, "Sn": {"Vzz_1e21_V_per_m2": -14.2, "asymmetry": 0.0}, "Sb1": {"Vzz_1e21_V_per_m2": -14.8, "asymmetry": 0.0, "Vzz_axis": "along c", "isotope": "121Sb", "quadrupole_coupling_size_MHz": 194, "highest_NQR_line_MHz": 58.1}, "Sb2": {"Vzz_1e21_V_per_m2": -4.36, "asymmetry": 0.3, "Vzz_axis": "along c (towards a neighbouring Rh)", "isotope": "121Sb", "quadrupole_coupling_size_MHz": 57.2, "highest_NQR_line_MHz": 16.9}}}, "structure": {"cell": {"a": 4.529, "c": 10.736}, "sites": [["Sr", "2g", 0, 0.5, 0.2484], ["Rh", "1a", 0, 0, 0], ["Rh", "1b", 0.5, 0.5, 0], ["Rh", "2g", 0, 0.5, 0.6282], ["Sn", "1c", 0.5, 0.5, 0.5], ["Sb", "1d", 0, 0, 0.5], ["Sb", "2g", 0, 0.5, 0.8722]], "relaxed_in": "r²SCAN", "starting_structure": "a calculated one from the Alexandria database"}, "ground_state": {"method": "r²SCAN", "program": "dft", "energy_above_hull_meV_per_atom": 0, "magnetic_order": "ferromagnetic", "kind_of_order_is_decided_in_this_method": false}, "notes_on_the_results": {"notes": ["By Löwdin's projections, Sb1's p orbital along the axis of Vzz holds 1.24 electrons, and the two across it 1.05 each on average; Sb2's p orbital along the axis of Vzz holds 1.13 electrons, and the two across it 1.13 each on average. These counts move charge from anions to cations, so they compare only between sites with like neighbours, and to about 0.03 electron. In our tests an imbalance of under 0.2 electron followed the gradient poorly.", "At Sr, Rh1, Rh2, Rh3 and Sn, a coarser mesh of k-points may change the gradient by up to a quarter, or by 0.04 × 10²¹ V/m² where it is small.", "The remaining notes are on the crystal's structure and ground state.", "The magnetic order is undecided, since the lowest states are too close to rank with confidence. DFT often gives a metal weak moments that the real one lacks, so this one's may not be real."]}, "run_times": {"this_property": ["r²SCAN single point with electric field gradients, 2 runs (10 atoms, spin-polarised): 63 s (784 k-points) and 98 s (1,800 k-points) on 16 vCPUs (AMD EPYC).", "r²SCAN single point (10 atoms, 512 k-points, spin-polarised): 47 s on 16 vCPUs (AMD EPYC).", "Together these used 55 vCPU-minutes."]}}